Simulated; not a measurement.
{"formula": "Rb3PrSm2Se6", "space_group": "C2/m", "property": "refractive index and optical absorption", "method": {"name": "r²SCAN+rVV10 by independent particles, moved to HSE06's gap, without excitons, local fields, phonons or spin–orbit coupling", "program": "our DFT code", "known_error": "We have no test with 4f electrons held in the core, and in our tests on 54 other crystals with direct gaps over 1.2 eV, it missed the refractive index measured below the gap by 3% on average."}, "notes": ["The 4f electrons of Pr and Sm are held in the core, so every transition from or to them is missing, and the real crystal can absorb light below these onsets.", "The onsets share the error of HSE06's gap. In our tests on six semiconductors with 4f electrons in the core, HSE06's gap was narrower than the measured one, mostly an edge of absorption, by 0.35 eV on average and by up to 0.6.", "Coordinates of k are in the reciprocal axes of the conventional cell.", "The remaining notes are on the crystal's structure and ground state.", "Pr and Sm are calculated as trivalent, with their 4f electrons held in the core, so those moments and levels are left out. Their PAW files are pslibrary's, regenerated with an added f projector that was set by agreement with VASP.", "Sm's empty 4f level may really lie below the conduction band, and narrow the gap.", "The gap in r²SCAN+rVV10 is usually too narrow, unless a real 4f level lies inside it."], "values": {"refractive_index_at_long_wavelengths": 2.28, "electronic_permittivity": 5.18, "refractive_index_at_589_nm": 2.43, "refractive_index_at_589_nm_by_polarisation": {"perpendicular to the ab plane": 2.32, "along b": 2.49, "along a": 2.49}, "birefringence_at_long_wavelengths": 0.122, "birefringence_at_589_nm": 0.171, "abbe_number": 9.8, "onset_of_direct_absorption_at_1_per_μm_eV": 3.25, "onset_above_band_gap_eV": 0.6, "onset_of_direct_absorption_at_10_per_μm_eV": 3.36, "direct_absorption_at_589_nm_per_μm": 0, "efficiency_of_an_ideal_solar_cell_0.5_μm_thick_by_direct_absorption_percent": 2.0}, "structure": {"cell": {"a": 7.462, "b": 12.924, "c": 8.292, "beta": 107.46}, "sites": [["Rb", "2a", 0, 0, 0], ["Rb", "4g", 0, 0.3345, 0], ["Pr", "2d", 0, 0.5, 0.5], ["Sm", "4h", 0, 0.1668, 0.5], ["Se", "4i", 0.2289, 0, 0.7022], ["Se", "8j", 0.2368, 0.3308, 0.7027]], "relaxed_in": "r²SCAN+rVV10", "starting_structure": "a calculated one from the Alexandria database"}, "ground_state": {"method": "r²SCAN+rVV10", "program": "our DFT code", "energy_above_hull_meV_per_atom": 1, "magnetic_order_without_4f_moments": "none"}, "notes_on_the_results": {"notes": ["Every transition is moved up by 0.51 eV, which makes the least direct gap 3.08 eV, as in HSE06. The band gap in HSE06 is 2.65 eV, and without phonons nothing is absorbed between the two.", "The transition across r²SCAN+rVV10's least direct gap, at a point near k = (0.5, 0.39, −0.47), is forbidden or nearly so: its Kane energy 2|p|²/m is under 0.01 eV. The first transition at that point whose mean Kane energy is 1 eV or more lies 0.23 eV higher.", "The polarisations' onsets lie close together: their spread, from where one reaches 1 per μm to where all do, is 0.06 eV.", "Up to 10 eV, the mean ε₂, smoothed by 0.1 eV, has peaks of 8.1 at 3.9 eV and 8.5 at 6.6 eV.", "Sunlight (AM1.5G) offers 4.5 mA/cm² above the band gap of 2.65 eV, of which a film 500 nm thick on a mirror, with no reflection at its front, absorbs 1.0 by direct transitions. With only the radiative loss of a perfect absorber with that gap, a film's efficiency would be 2.0%. With so indirect a gap a real film also absorbs with a phonon's help, as silicon does, and could be far more efficient."]}, "run_times": {"this_property": ["Our DFT code, HSE06 single point with band energies (12 atoms, 3×3×3 k-mesh, bands at 6 k-points): 4.2 min on 16 vCPUs (Intel Xeon).", "Our DFT code, r²SCAN+rVV10 single point with independent-particle optics (12 atoms, 48 k-points, 160 bands, k·p interpolation between the k-points): 3.1 min on 4 vCPUs (Intel Xeon).", "Our DFT code, r²SCAN+rVV10 single point with independent-particle optics (12 atoms, 48 k-points, 1 k-point for the optics, 43 empty bands): 63 s on 4 vCPUs (Intel Xeon).", "Together these used 83 vCPU-minutes."]}}